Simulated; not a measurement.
{"formula": "Cs2In2(Te4O10)(TeO3)2", "space_group": "P-1", "property": "an insulator's quasiparticle gap, as photoemission measures it", "method": {"name": "G₀W₀, starting from the crystal as relaxed in r²SCAN", "program": "dft", "settings": {"start": "PBE"}, "as_run": ["G₀W₀ from PBE, by the DFT code, on the structure that r²SCAN relaxed in the DFT code, with the screening's full dependence on frequency and without spin–orbit coupling or phonons."], "by_quantity": ["band gap, least direct gap: G₀W₀ from PBE"], "in_general": "One step of many-body perturbation theory corrects a starting functional's band edges for screened exchange and correlation. Excitons, phonons and spin–orbit coupling, which usually lower absorption edges, are left out. Started from r²SCAN it averaged 0.1 eV above 24 simple solids' measured gaps, and started from HSE06 0.3, scattering by 0.2. From r²SCAN, shallow filled d levels left gaps too narrow, by 1.4 eV in CuCl and 0.5 in ZnO, probably partly because our basis is incomplete. The DFT code calculates the quasiparticle levels. Our own scripts extrapolate them in plane waves and k-points, interpolate the corrections onto the crystal's denser bands, and for heavy atoms may estimate spin–orbit coupling from its effect in r²SCAN.", "caveats": ["One step of GW depends on its start. From PBE it usually leaves gaps too narrow, most with shallow filled d levels, or where it more than doubles PBE's gap."]}, "notes": ["G₀W₀ from PBE, by the DFT code, on the structure that r²SCAN relaxed in the DFT code, with the screening's full dependence on frequency and without spin–orbit coupling or phonons."], "caution": "Some of these results are doubtful; see the notes after them.", "structure": {"cell": {"a": 5.831, "b": 7.849, "c": 11.349, "alpha": 79.27, "beta": 89.44, "gamma": 70.03}, "sites": [["Cs", "2i", 0.1743, 0.6128, 0.3385], ["In", "1a", 0, 0, 0], ["In", "1f", 0.5, 0, 0.5], ["Te", "2i", 0.0721, 0.8276, 0.6524], ["Te", "2i", 0.2191, 0.5136, 0.9206], ["Te", "2i", 0.4856, 0.0227, 0.1655], ["O", "2i", 0.1108, 0.4708, 0.1016], ["O", "2i", 0.1683, 0.222, 0.4278], ["O", "2i", 0.1724, 0.7611, 0.9194], ["O", "2i", 0.2278, 0.5778, 0.7341], ["O", "2i", 0.2413, 0.127, 0.9025], ["O", "2i", 0.2761, 0.8928, 0.1477], ["O", "2i", 0.2884, 0.8168, 0.5296], ["O", "2i", 0.4076, 0.0775, 0.6733]], "relaxed_in": "r²SCAN", "starting_structure": "a measured one from the Crystallography Open Database"}, "values": {"band_gap_by_G₀W₀_from_PBE_in_eV": 4.99, "least_direct_gap_by_G₀W₀_from_PBE_in_eV": 5.01, "excess_of_the_least_direct_gap_over_the_band_gap_by_G₀W₀_from_PBE_in_eV": 0.02}, "notes_on_the_results": {"notes": ["Band gap by G₀W₀: 4.99 eV, indirect, from a point near k = (0.33, 0.6, 0.44) to the zone-boundary point k = (0.5, 0.5, 0.5). At their nearest, the two edges' k-points lie 0.24 Å⁻¹ apart. The least direct gap is 5.01 eV, at a point near k = (0.43, 0.62, 0.54). Other k-points, in another valley or along a flat band, lie so near an edge in energy that whether the gap is direct is too close to tell. Taken at face value, the valence band is 0.04 eV lower at the zone-boundary point k = (0, 0.5, 0.5) than at a point near k = (0.33, 0.6, 0.44), and the conduction band is 0.01 eV higher at the zone-boundary point k = (0.5, 0.5, 0) than at the zone-boundary point k = (0.5, 0.5, 0.5). Here k is in the reciprocal axes of the conventional cell.", "In PBE, G₀W₀'s two edge states lie 3.19 eV apart. With bare exact exchange in place of PBE's exchange and correlation they would lie 11.3 eV apart, so screening takes back 6.3 eV. The quasiparticles' weights Z are 0.75 at the top and 0.80 at the bottom.", "Convergence: 12 k-points, with the screening and the empty bands cut off at 100 eV, give an unconverged 4.73 eV. Extrapolating the mesh, from 6 and 12 points, changes that by +0.01 eV. Extrapolating the basis, by runs with harder PAW files and cutoffs of up to 260 eV on a coarser mesh, and by a remainder that is fitted to higher cutoffs in small cells, changes it by +0.25 eV. An edge lies between the mesh's points, where the correction is interpolated. The numerical error is about ±0.08 eV, mostly from the basis.", "Spin–orbit coupling narrows r²SCAN's gap by 0.02 eV."], "on_the_method": {"caveats": ["An edge lies between the mesh's points, where the correction is interpolated. The numerical error is about ±0.08 eV, mostly from the basis."], "uncertainty_of_the_calculation": {"band gap": "0.08 eV"}}}, "run_times": {"this_calculation": ["G₀W₀@PBE quasiparticle energies with their ground state, 3 runs (26 atoms): from 1.9 min (2 k-points, 1,296 bands, 105 eV screening cutoff) to 6.8 min (2 k-points, 2,431 bands, 165 eV screening cutoff) on 16 vCPUs (AMD EPYC), summing to 11 min.", "G₀W₀@PBE quasiparticle energies with their ground state, 2 runs (26 atoms): 8.8 min (2 k-points, 4,685 bands, 260 eV screening cutoff) and 11 min (12 k-points, 1,205 bands, 100 eV screening cutoff) on 60 vCPUs.", "G₀W₀@PBE quasiparticle energies with their ground state (26 atoms, 2 k-points, 1,205 bands, 100 eV screening cutoff): 2.3 min on 4 vCPUs (AMD EPYC).", "r²SCAN single point with band energies, 2 runs (26 atoms, 24 k-points): 5 s (bands at 4 k-points) and 12 s (bands at 7 k-points) on 16 vCPUs.", "r²SCAN+SOC single point with band energies (26 atoms, 24 k-points, with a search for the band edges over many further k-points): 40 s on 16 vCPUs (AMD EPYC).", "Together these used 24 vCPU-hours."]}}